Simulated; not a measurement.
{"formula": "KNa2FeO3", "space_group": "Pnma", "property": "magnetic ground state among collinear orders", "method": {"name": "r²SCAN+U (U = 2.5 eV on Fe)", "program": "dft", "known_error": "On oxides and halides with a U in our tests, it told rightly whether a magnet has a net moment or is an antiferromagnet in 158 of 184, missed measured ordered moments by 0.3 μB on average, and gave an order to 10 of 11 that really have none. Its competing phases and elements may have used one too. Put on one zero, their energies agreed within 0.13 meV per atom in nine of ten, but about one magnetic run in fifty ended in another state."}, "notes": ["The moments are spins alone, and a site's is that within a sphere whose radius is about 0.4 of its atom's shortest bond.", "A label such as O2 counts that element's sites, in the structure's order.", "In our tests on oxides, the gap in r²SCAN with a U missed measured ones by 0.5 eV on average, and was about as often too wide as too narrow."], "caution": "Some of these results are doubtful; see the notes after them.", "structure": {"cell": {"a": 6.525, "b": 6.216, "c": 10.149}, "sites": [["K", "4c", 0.1616, 0.25, 0.4649], ["Na", "8d", 0.0104, 0.0088, 0.7691], ["Fe", "4c", 0.1691, 0.25, 0.0106], ["O", "4a", 0, 0, 0], ["O", "4c", 0.282, 0.25, 0.1785], ["O", "4c", 0.3361, 0.25, 0.8624]], "relaxed_in": "r²SCAN+U (U = 2.5 eV on Fe)", "starting_structure": "a measured one from the Crystallography Open Database"}, "values": {"magnetic_order": "antiferromagnetic", "kind_of_order_is_decided_in_this_method": true, "net_moment_μB_per_formula_unit": 0.0, "site_moments_μB": {"Fe": [3.65, -3.65], "O2": [0.2, -0.2], "O3": [0.2, -0.2]}, "list_of_orders": [{"order": "the ground state's order (spins opposed in all of the Fe–Fe pairs at 3.86 Å, all at 5.33 Å, none at 5.84 Å and none at 6.20 Å)", "energy_meV_per_magnetic_atom": -158}, {"order": "spins opposed in all of the Fe–Fe pairs at 3.86 Å, none at 5.33 Å, half at 5.84 Å and half at 6.20 Å", "energy_meV_per_magnetic_atom": -157}, {"order": "spins opposed in all of the Fe–Fe pairs at 3.86 Å, all at 5.33 Å, all at 5.84 Å and all at 6.20 Å", "energy_meV_per_magnetic_atom": -156}, {"order": "spins opposed in half of the Fe–Fe pairs at 3.86 Å, half at 5.33 Å, none at 5.84 Å and none at 6.20 Å", "energy_meV_per_magnetic_atom": -81}, {"order": "parallel spins", "energy_meV_per_magnetic_atom": 0}]}, "ground_state": {"method": "r²SCAN+U", "program": "dft", "energy_above_hull_meV_per_atom": 0}, "notes_on_the_results": {"notes": ["By their coarse meshes of k-points, the list's energies can be several meV off.", "Spins are opposed in all of the Fe–Fe pairs at 3.82 Å and in all at 5.32 Å. The spins form alternating (010) layers, 3.1 Å apart. The pairs that O bridges at over 140° are Fe–O–Fe at 3.82 Å (180°), all opposed.", "This is the lowest state found from 13 collinear starts. The list's distances and energies, per Fe, are from rougher runs with fewer k-points, on the structure relaxed from parallel spins. With the two compared states relaxed and with the full k-points, this state lies 164 meV per Fe below parallel spins. The list leaves out further states, from −81 up."]}}